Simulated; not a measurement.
{"fragment": "AlH(CH3)2Cl", "formula": "AlC2H7Cl", "face": "RuAl(110)", "about": "Part of a network of reactions for the thermal atomic layer deposition of RuAl on itself. The slab was cut from the crystal at rev-vdW-DF2's lattice (a = 2.993 Å), and is 6.3 Å thick, with its lowest 50% of atoms held and Al and Ru outermost. In rev-vdW-DF2 its surface energy is 42% above that of the lowest face that was tried, (100), at chemical potentials midway between those of the film's equilibria with its two neighbouring solids. In rev-vdW-DF2's tests of this slab with Cl, CO and an adatom, a finer k-mesh than the energies' moved an energy of adsorption by up to 0.007 eV (0.4%), a wider cell (where the site was the same) by 0.01 eV (0.6%), and more held layers by 0.05 eV (2.7%), where the percentages are of those energies' mean size. The clean slab has no moment in rev-vdW-DF2, but r²SCAN+rVV10 has a magnetic state that is 1 meV an atom lower, which isn't used.", "method": "Plane-wave PAW DFT. rev-vdW-DF2 made the structures and vibrations, from starts that learned potentials proposed, and r²SCAN+rVV10, optB88-vdW and RPBE are single points on those structures. optB88-vdW is close kin to rev-vdW-DF2, so their agreement shows little, and RPBE has no dispersion, so it binds large fragments too weakly. A star marks what is adsorbed. Each fragment is alone in its cell on a clean face, where a film that grows is crowded and rough. Energies are electronic, with no zero-point energy unless they say so. The slab is Al32Ru32, with its lowest 32 atoms held, in a cell of 1.01 nm² by 25 Å, with a dipole correction. Its k-mesh is 2×2 shifted for structures and 3×3 for energies, which are extrapolated from a Gaussian smearing of 0.2 eV. Each energy had a search for lower electronic states. rev-vdW-DF2's also tested for a magnet, and the other methods have spin only where it found one. Free molecules and solids were relaxed in rev-vdW-DF2 too, in cells and meshes of their own, and each method has one cutoff for them and the slab. Atoms count as bonded within 1.22 times the sum of their covalent radii plus 0.1 Å, and hollows of different stacking aren't told apart. Wavenumbers are with the slab held still, so by the reduced mass the stretch of a bond to one of its atoms is too low, by up to about half where that atom is much the lighter.", "search": "The learned potential PET-MAD relaxed 112 starts, which were made by docking it at random sites. It then tried 64 changes to the lowest. Another learned potential relaxed 144 more starts. DFT relaxed 5 of the proposed structures.", "known_errors": ["Against 9 binding energies of H, O and small molecules on Ru, Rh and Ir, derived from measurements, the mean absolute error was 0.33 eV (29% of the mean size) in rev-vdW-DF2, 0.49 (43%) in r²SCAN+rVV10, 0.33 (29%) in optB88-vdW and 0.29 (25%) in RPBE. In rev-vdW-DF2, all of them were too strong. RPBE's error is mostly that of NH₃ and two alkanes, which it binds too weakly or not at all. In rev-vdW-DF2, 7 differences between them of over 0.2 eV (0.61 on average) were 25% off, and 100% had the right sign. So rev-vdW-DF2 missed our pass mark (0.2 eV and 25%, with differences under 50% off and 85% right in sign). Trends between faces are barely tested. No measured case had a halogen, a precursor or a large ligand, or was on Mo or a compound.", "In all 26 whole reactions that were checked against tabulated enthalpies (of metal halides, carbonyls and RuO₄), all four methods put the way from the gaseous precursor to the film too far uphill, by a mean 1.6 to 1.9 eV a molecule (47% to 57% of the mean size). Their spread doesn't show this error, and how it's shared among the steps is unknown.", "A random 75 early fragments were searched again, about three times as hard and from another seed. In rev-vdW-DF2 that found a state over 0.1 eV lower (3% of a mean formation energy) in 6 of them, by at most 0.8 eV. The larger ones among them had had about 50 to 65 starts on PET-MAD, where later ones have 112."], "first_starts_that_became_something_else_on_PET-MAD": {"Al(CH3)2Cl* + H*": 47, "AlH(CH3)* + CH3* + Cl*": 22, "AlH(CH3)2* + Cl*": 11, "AlH(CH3)Cl* + CH3*": 6, "others": 10}, "formation_energy_eV": {"reaction": "Al(solid) + 2 CH4(g) + HCl(g) → AlH(CH3)2Cl* + H2(g)", "rev-vdW-DF2": -1.92, "r²SCAN+rVV10": -2.27, "optB88-vdW": -2.01, "RPBE": -0.51, "range": "1.76 eV, 105% of their mean size (0.35 eV without RPBE)", "signs": "agree"}, "in_rev-vdW-DF2": {"bonded": "Al to 1 Al and 2 Ru; C to 1 Ru; Cl to 1 Al and 2 Ru; H to 1 Al and 2 Ru", "bonds_to_the_slab_Å": {"Al1–Ru(s)": [2.61, 2.81], "Al1–Al(s)": [2.73], "C2–Ru(s)": [2.5], "Cl10–Ru(s)": [2.57, 2.59], "Cl10–Al(s)": [2.58], "H11–Ru(s)": [1.77, 1.92], "H11–Al(s)": [1.84]}, "own_bonds_Å": {"Al1–C2": 2.02, "Al1–C6": 1.97, "Al1–Cl10": 2.66, "Al1–H11": 2.01}, "bader_charge_e": -0.48, "bader_charges_e": {"Al1": 2.11, "C2": -0.73, "C6": -0.69, "Cl10": -0.68}, "work_function_eV": {"clean": 4.91, "with_it": 4.66}, "d_band_centre_of_the_bonded_atoms_when_clean_eV": -0.83, "largest_move_of_a_slab_atom_Å": 0.22, "wavenumbers_cm-1": "54 77 93 106 113 130 137 146 191 202 246 309 470 526 600 619 622 652 687 1159 1171 1198 1224 1314 1380 1391 1401 2637 2929 2931 3001 3007 3024", "poses_and_their_eV_above_it_on_the_structures_mesh": [["Al to 1 Al and 2 Ru; C to 1 Ru; Cl to 1 Al and 2 Ru; H to 1 Al and 2 Ru", 0.0], ["Al to 1 Al and 2 Ru; H to 1 Al and 2 Ru", 0.47]], "structure_Å": "Al1 0.00 0.00 2.21; C2 -0.70 -1.84 2.67; H3 0.05 -2.20 3.39; H4 -0.93 -2.76 2.05; H5 -1.65 -1.64 3.19; C6 0.70 0.99 3.76; H7 1.74 0.69 3.98; H8 0.70 2.07 3.58; H9 0.08 0.78 4.65; Cl10 -2.31 1.30 2.00; H11 1.16 -0.98 0.90; Al(s) -1.19 0.53 -0.19; Ru(s) 1.38 0.56 0.06; Ru(s) -0.35 -1.92 0.19; Ru(s) -3.81 0.58 0.03; Ru(s) -2.15 2.98 0.03; Al(s) 2.35 -1.98 -0.08"}, "doubts": ["Some of these results are doubtful; see the notes after them."], "notes_on_the_results": {"doubts": ["In DFT 1 of its 5 starts didn't stay whole, and the lowest of those became Al(CH3)* + CH3* + Cl* + H*, so this minimum may be a high and short-lived one, whose energy is no guide to how strongly the face binds it."]}, "run_times": ["a search for a fragment's poses with the learned potential PET-MAD (75 atoms): 351 s on 16 vCPUs (Intel Xeon).", "relaxations with a learned potential, and not DFT (75 atoms): 40 s on one shared H100.", "rev-vdW-DF2 relaxation of a slab, 6 runs (64 to 75 atoms): 22 to 221 s each on 16 vCPUs (AMD EPYC, Intel Xeon).", "rev-vdW-DF2 single point on a slab, with a search for lower electronic states, 3 runs (64 to 75 atoms): 15 to 615 s each on 16 vCPUs (AMD EPYC, Intel Xeon).", "r²SCAN+rVV10 single point on a slab, with a search for lower electronic states, 2 runs (64 to 75 atoms): 100 to 202 s each on 16 vCPUs (AMD EPYC, Intel Xeon).", "optB88-vdW single point on a slab, with a search for lower electronic states, 2 runs (64 to 75 atoms): 29 to 84 s each on 16 vCPUs (AMD EPYC, Intel Xeon).", "RPBE single point on a slab, with a search for lower electronic states, 2 runs (64 to 75 atoms): 24 to 25 s each on 16 vCPUs (AMD EPYC).", "rev-vdW-DF2 force constants of an adsorbate by finite differences in the DFT code, 2 runs (75 atoms): 556 to 608 s each on 16 vCPUs (Intel Xeon)."]}